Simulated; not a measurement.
{"material": "Ni on 6H-SiC(000-1)", "family": "contacts to silicon carbide", "design": {"semiconductor": "6H-SiC", "face": "(000-1)", "contact": "Ni"}, "name": "Ni on 6H-SiC(000-1)", "semiconductor": "6H-SiC", "semiconductor_face": "(000-1)", "contact": "Ni", "contact_structure": "fcc", "contact_space_group": "Fm-3m", "spin": "collinear, started from parallel moments", "terminating_element": null, "segregated_element": null, "method": "Periodic cells of alternating semiconductor and contact, each with two interfaces and its own orientation of the contact, which takes the strain. The learned potential PET-MAD chose each cell's endings and arrangement. Our DFT code then relaxed all but the semiconductor's middle in r²SCAN (PAW, 480 eV). A barrier joins r²SCAN's Fermi level to the bulk's HSE06 band edges through the electrostatic potential in that middle, with spin–orbit coupling in the valence edge. It is the named face's, and the interface energy is the mean of that face's and the opposite one's. The interface energy is against the bulk semiconductor and the strained contact, whose strain energy is r²SCAN's, at the chemical potentials given, which are in the middle of any range that is left free, and against the pure element for any added atoms. What any stress in that crystal adds to their difference is taken out. The comparison with measurements doesn't test that strain energy. The interface energy with no reservoir has each cell at the potentials that favour it least, of those that the two crystals allow. A relaxation has settled once its forces are under 0.12 eV/Å and the next step promises under 0.03 eV, or once they are under 0.35 eV/Å and two steps have gained under 0.03 eV.", "check_against_measurements": {"summary": "This method failed its comparison with measurements on such contacts. Against 8 published barriers of cleanly laid or reacted contacts on bare 6H-SiC, it was 0.39 eV off (root mean square), and 0.18 eV too high on average. Seven more, on oxygen-covered 3C-SiC, were 0.71 eV too low. Over all 15, the difference between two contacts was 0.51 eV off, which is worse than the 0.41 eV of predicting none, and had the right sign in only 12 of 23 pairs that differ by 0.2 eV or more. Most compounds, and interface energies, are unchecked. The calculated gaps are 0.11 to 0.14 eV under the measured ones in Hara's thesis (Kyoto University). So these values are this method's, and aren't known to be a real contact's.", "properties": {}}, "notes": ["on this polar face the barrier is rough, as the potential's slope in the semiconductor's middle is followed in a straight line to the face", "every interface is clean and at 0 K; the search lets the outer 3 to 4 Å of each crystal mix, which for a reactive metal can take up most or all of the contact, as that may be only 11 Å thick", "the search is short and can miss the lowest arrangement, and the barriers have no image lowering or band bending", "the k-mesh is shifted to leave out the zone's centre, so states at a band's very edge aren't sampled; a negative barrier means that the Fermi level lies in the band, and its size is rough", "VASP supplied the band edges' small steps from the k-mesh to the true extrema, and the spin–orbit shift", "the search could add or remove outer atoms, so the element that meets the contact needn't be the one that usually ends this face"], "caution": "Some of these results are doubtful; see the notes after them.", "electron_barrier_eV": 1.34, "hole_barrier_eV": 1.57, "hse06_band_gap_eV": 2.91, "interface_energy_J_per_m2": 0.64, "interface_energy_with_no_reservoir_J_per_m2": 1.07, "values_are": "means over the cells", "cells_without_a_result": 0, "barrier_standard_error_eV": 0.43, "barrier_standard_error_is": "from these cells' scatter", "chemical_potentials_against_the_elements_eV": {"Si": -0.36, "C": -0.36, "Ni": 0.0}, "cells": [{"contact_face": "(111)", "contact_strains_percent": [4.1, 4.1], "area_angstrom2": 73.8, "formula": "C72Ni90Si82", "electron_barrier_eV": 1.03, "hole_barrier_eV": 1.88, "interface_energy_J_per_m2": 0.79, "rough_electron_barrier_at_the_opposite_face_eV": 1.43, "k_mesh": [4, 4, 1], "largest_force_eV_per_angstrom": 0.039, "relaxation_settled": true, "thickest_mixed_layer_angstrom": 2.0, "contact_atoms": 90, "contact_atoms_over_3.6_angstrom_from_the_semiconductors": 49, "structure_from_the_learned_potential": {"lattice_angstrom": [[9.23, 0.0, 0.0], [4.615, 7.993, 0.0], [3.477, 3.79, 35.475]], "species": ["Ni", "Ni", "Ni", "Ni", "Ni", "Ni", "Ni", "Ni", "Ni", "Ni", "Ni", "Ni", "Ni", "Si", "Ni", "Ni", "Ni", "Ni", "Ni", "Ni", "Ni", "Ni", "Ni", "Ni", "Ni", "Ni", "Si", "Si", "Si", "Si", "Si", "Si", "Si", "Si", "Si", "C", "C", "C", "C", "C", "C", "C", "C", "C", "Si", "Si", "Si", "Si", "Si", "Si", "Si", "Si", "Si", "C", "C", "C", "C", "C", "C", "C", "C", "C", "Si", "Si", "Si", "Si", "Si", "Si", "Si", "Si", "Si", "C", "C", "C", "C", "C", "C", "C", "C", "C", "Si", "Si", "Si", "Si", "Si", "Si", "Si", "Si", "Si", "C", "C", "C", "C", "C", "C", "C", "C", "C", "Si", "Si", "Si", "Si", "Si", "Si", "Si", "Si", "Si", "C", "C", "C", "C", "C", "C", "C", "C", "C", "Si", "Si", "Si", "Si", "Si", "Si", "Si", "Si", "Si", "C", "C", "C", "C", "C", "C", "C", "C", "C", "Si", "Si", "Si", "Si", "Si", "Si", "Si", "Si", "Si", "C", "C", "C", "C", "C", "C", "C", "C", "C", "Si", "Si", "Si", "Si", "Si", "Si", "Si", "Si", "Si", "C", "C", "C", "C", "C", "C", "C", "C", "C", "Si", "Si", "Ni", "Si", "Si", "Si", "Si", "Si", "Si", "Ni", "Ni", "Ni", "Ni", "Ni", "Ni", "Ni", "Ni", "Ni", "Ni", "Ni", "Ni", "Si", "Ni", "Ni", "Ni", "Ni", "Ni", "Ni", "Ni", "Ni", "Ni", "Ni", "Ni", "Ni", "Ni", "Ni", "Ni", "Ni", "Ni", "Ni", "Ni", "Ni", "Ni", "Ni", "Ni", "Ni", "Ni", "Ni", "Ni", "Ni", "Ni", "Ni", "Ni", "Ni", "Ni", "Ni", "Ni", "Ni", "Ni", "Ni", "Ni", "Ni", "Ni", "Ni", "Ni", "Ni", "Ni", "Ni", "Ni", "Ni", "Ni", "Ni", "Ni", "Ni"], "cartesian_positions_angstrom": [[6.099, 2.355, -14.511], [4.251, 4.191, -14.49], [7.832, 0.492, -14.503], [1.109, 1.099, -14.503], [3.593, 1.678, -14.496], [4.996, 6.628, -14.484], [8.546, 2.963, -14.455], [11.719, 6.005, -14.429], [10.986, 3.556, -14.422], [7.511, 7.248, -14.419], [9.993, 7.828, -14.412], [6.794, 4.843, -14.403], [9.248, 5.412, -14.33], [4.66, 2.74, -12.785], [8.928, 1.497, -12.593], [12.803, 7.069, -12.58], [6.034, 7.647, -12.572], [6.398, 1.011, -12.52], [2.254, 2.092, -12.521], [5.269, 5.112, -12.496], [7.114, 3.38, -12.479], [2.86, 4.535, -12.454], [3.975, 0.316, -12.436], [9.607, 3.916, -12.373], [10.379, 6.45, -12.344], [7.793, 5.858, -12.304], [10.799, 4.466, -10.439], [7.7, 4.402, -10.439], [9.198, 7.124, -10.437], [6.128, 7.099, -10.419], [12.314, 7.132, -10.416], [9.246, 1.763, -10.417], [3.04, 1.766, -10.408], [4.622, 4.476, -10.399], [6.178, 1.759, -10.397], [7.679, 6.202, -9.802], [10.76, 6.24, -9.795], [9.253, 3.552, -9.789], [4.603, 0.901, -9.773], [3.09, 3.558, -9.772], [6.151, 3.543, -9.767], [4.606, 6.23, -9.724], [1.532, 0.876, -9.725], [7.704, 0.894, -9.722], [7.688, 6.209, -7.891], [10.762, 6.229, -7.889], [9.242, 3.556, -7.886], [4.609, 0.89, -7.875], [3.08, 3.558, -7.875], [6.156, 3.55, -7.872], [1.536, 0.883, -7.854], [4.612, 6.223, -7.852], [7.697, 0.893, -7.852], [9.23, 5.332, -7.264], [7.693, 7.984, -7.251], [4.615, 2.666, -7.248], [12.297, 5.335, -7.25], [6.155, 5.327, -7.248], [6.149, 0.004, -7.248], [1.543, 2.667, -7.247], [7.7, 2.674, -7.247], [4.614, 7.995, -7.224], [0.001, 0.001, -5.342], [1.541, 2.667, -5.354], [3.074, 5.331, -5.355], [3.079, -0.003, -5.355], [4.616, 2.666, -5.354], [6.156, 5.329, -5.354], [6.152, 0.001, -5.354], [7.696, 2.669, -5.354], [9.231, 5.33, -5.362], [7.691, 0.891, -4.717], [9.232, 3.555, -4.72], [10.766, 6.218, -4.72], [1.541, 0.889, -4.717], [3.078, 3.554, -4.719], [4.615, 6.215, -4.717], [4.615, 0.888, -4.719], [6.154, 3.553, -4.719], [7.693, 6.216, -4.719], [7.692, 0.888, -2.831], [9.23, 3.553, -2.831], [10.768, 6.217, -2.831], [1.538, 0.888, -2.831], [3.077, 3.553, -2.831], [4.615, 6.217, -2.831], [4.615, 0.888, -2.831], [6.153, 3.553, -2.831], [7.692, 6.217, -2.831], [6.153, 1.776, -2.204], [7.692, 4.441, -2.204], [9.23, 7.105, -2.204], [9.23, 1.776, -2.204], [10.768, 4.441, -2.204], [12.307, 7.105, -2.204], [3.077, 1.776, -2.204], [4.615, 4.441, -2.204], [6.153, 7.105, -2.204], [6.153, 1.776, -0.317], [7.692, 4.441, -0.317], [9.23, 7.105, -0.317], [9.23, 1.776, -0.317], [10.768, 4.441, -0.317], [12.307, 7.105, -0.317], [3.077, 1.776, -0.317], [4.615, 4.441, -0.317], [6.153, 7.105, -0.317], [0.0, 0.0, 0.307], [1.538, 2.664, 0.307], [3.077, 5.329, 0.307], [3.077, 0.0, 0.307], [4.615, 2.664, 0.307], [6.153, 5.329, 0.307], [6.153, 0.0, 0.307], [7.692, 2.664, 0.307], [9.23, 5.329, 0.307], [0.0, 0.0, 2.2], [1.538, 2.664, 2.2], [3.077, 5.329, 2.2], [3.077, 0.0, 2.2], [4.615, 2.664, 2.2], [6.153, 5.329, 2.2], [6.153, 0.0, 2.2], [7.692, 2.664, 2.2], [9.23, 5.329, 2.2], [6.153, 1.776, 2.831], [7.692, 4.441, 2.831], [9.23, 7.105, 2.831], [9.23, 1.776, 2.831], [10.768, 4.441, 2.831], [12.307, 7.105, 2.831], [3.077, 1.776, 2.831], [4.615, 4.441, 2.831], [6.153, 7.105, 2.831], [6.157, 1.773, 4.71], [7.691, 4.436, 4.71], [9.23, 7.101, 4.708], [9.23, 1.776, 4.709], [10.779, 4.442, 4.719], [12.309, 7.092, 4.72], [3.077, 1.784, 4.716], [4.607, 4.444, 4.726], [6.143, 7.1, 4.716], [7.697, 0.877, 5.343], [9.237, 3.554, 5.343], [10.758, 6.22, 5.34], [1.536, 0.89, 5.34], [3.079, 3.545, 5.376], [4.62, 6.216, 5.378], [4.618, 0.889, 5.333], [6.148, 3.551, 5.347], [7.686, 6.21, 5.335], [4.631, 0.892, 7.202], [7.682, 6.195, 7.204], [1.529, 0.898, 7.212], [9.249, 3.562, 7.22], [7.702, 0.861, 7.219], [6.139, 3.551, 7.224], [10.782, 6.206, 7.236], [3.076, 3.586, 7.296], [4.585, 6.196, 7.3], [7.699, 2.656, 7.776], [7.695, 7.988, 7.785], [12.287, 5.337, 7.86], [9.206, 5.332, 7.861], [6.151, 0.012, 7.861], [4.623, 2.643, 7.893], [0.021, 0.005, 7.898], [1.535, 2.655, 7.898], [6.163, 5.314, 7.901], [7.707, 2.646, 9.59], [7.718, 7.979, 9.611], [11.619, 5.721, 9.657], [6.195, 0.016, 9.764], [9.189, 5.368, 9.764], [4.699, 2.5, 9.782], [0.131, 0.078, 9.792], [6.301, 5.248, 9.794], [10.72, 2.603, 9.796], [9.037, 1.958, 11.14], [6.509, 1.781, 11.141], [7.763, 6.486, 11.163], [7.721, 4.117, 11.145], [4.369, 0.753, 11.175], [1.822, 0.698, 11.185], [12.449, 7.6, 11.266], [3.072, 2.82, 11.294], [5.191, 3.995, 11.281], [10.3, 4.235, 11.27], [5.337, 6.486, 11.302], [10.171, 6.648, 11.383], [3.247, 5.241, 11.616], [8.603, 5.123, 13.174], [9.472, 0.7, 13.178], [5.23, 2.1, 13.184], [7.757, 2.642, 13.171], [2.84, 1.386, 13.281], [6.695, 7.018, 13.284], [10.262, 3.067, 13.252], [6.888, 0.255, 13.276], [6.157, 4.608, 13.273], [9.117, 7.553, 13.306], [10.996, 5.644, 13.344], [4.165, 6.365, 13.365], [3.584, 3.876, 13.368], [8.836, 3.66, 15.145], [11.306, 4.223, 15.22], [4.636, 4.912, 15.231], [11.986, 6.783, 15.235], [7.124, 5.549, 15.209], [5.283, 7.369, 15.241], [8.108, 1.214, 15.159], [9.541, 6.132, 15.231], [7.754, 7.976, 15.259], [1.364, 1.762, 15.198], [5.586, 0.627, 15.217], [3.866, 2.414, 15.236], [6.356, 3.06, 15.15], [9.895, 4.679, 17.131], [3.164, 5.305, 17.112], [5.659, 5.921, 17.153], [13.078, 7.784, 17.149], [8.129, 6.54, 17.184], [1.712, 0.389, 17.182], [9.173, 2.226, 17.123], [10.596, 7.175, 17.161], [4.208, 1.009, 17.18], [2.426, 2.833, 17.139], [6.704, 1.628, 17.129], [4.941, 3.448, 17.126], [7.427, 4.064, 17.117], [10.986, 5.714, 19.042], [4.212, 6.339, 19.068], [6.678, 6.941, 19.095], [9.51, 0.801, 19.114], [9.196, 7.59, 19.098], [2.772, 1.433, 19.08], [10.236, 3.239, 19.076], [7.057, 0.205, 19.108], [5.3, 2.032, 19.092], [3.511, 3.867, 19.046], [7.772, 2.628, 19.101], [5.999, 4.456, 19.054], [8.492, 5.07, 19.075]]}, "structure_relaxed_in_r2scan": {"lattice_angstrom": [[9.23, 0.0, 0.0], [4.615, 7.993, 0.0], [3.477, 3.812, 35.618]], "species": ["Ni", "Ni", "Ni", "Ni", "Ni", "Ni", "Ni", "Ni", "Ni", "Ni", "Ni", "Ni", "Ni", "Si", "Ni", "Ni", "Ni", "Ni", "Ni", "Ni", "Ni", "Ni", "Ni", "Ni", "Ni", "Ni", "Si", "Si", "Si", "Si", "Si", "Si", "Si", "Si", "Si", "C", "C", "C", "C", "C", "C", "C", "C", "C", "Si", "Si", "Si", "Si", "Si", "Si", "Si", "Si", "Si", "C", "C", "C", "C", "C", "C", "C", "C", "C", "Si", "Si", "Si", "Si", "Si", "Si", "Si", "Si", "Si", "C", "C", "C", "C", "C", "C", "C", "C", "C", "Si", "Si", "Si", "Si", "Si", "Si", "Si", "Si", "Si", "C", "C", "C", "C", "C", "C", "C", "C", "C", "Si", "Si", "Si", "Si", "Si", "Si", "Si", "Si", "Si", "C", "C", "C", "C", "C", "C", "C", "C", "C", "Si", "Si", "Si", "Si", "Si", "Si", "Si", "Si", "Si", "C", "C", "C", "C", "C", "C", "C", "C", "C", "Si", "Si", "Si", "Si", "Si", "Si", "Si", "Si", "Si", "C", "C", "C", "C", "C", "C", "C", "C", "C", "Si", "Si", "Si", "Si", "Si", "Si", "Si", "Si", "Si", "C", "C", "C", "C", "C", "C", "C", "C", "C", "Si", "Si", "Ni", "Si", "Si", "Si", "Si", "Si", "Si", "Ni", "Ni", "Ni", "Ni", "Ni", "Ni", "Ni", "Ni", "Ni", "Ni", "Ni", "Ni", "Si", "Ni", "Ni", "Ni", "Ni", "Ni", "Ni", "Ni", "Ni", "Ni", "Ni", "Ni", "Ni", "Ni", "Ni", "Ni", "Ni", "Ni", "Ni", "Ni", "Ni", "Ni", "Ni", "Ni", "Ni", "Ni", "Ni", "Ni", "Ni", "Ni", "Ni", "Ni", "Ni", "Ni", "Ni", "Ni", "Ni", "Ni", "Ni", "Ni", "Ni", "Ni", "Ni", "Ni", "Ni", "Ni", "Ni", "Ni", "Ni", "Ni", "Ni", "Ni", "Ni"], "cartesian_positions_angstrom": [[6.106, 2.36, -14.552], [4.246, 4.195, -14.537], [7.837, 0.511, -14.539], [1.113, 1.103, -14.539], [3.591, 1.679, -14.545], [4.984, 6.628, -14.518], [8.555, 2.964, -14.513], [11.727, 6.022, -14.492], [10.985, 3.56, -14.474], [7.494, 7.256, -14.478], [9.991, 7.838, -14.467], [6.796, 4.848, -14.453], [9.25, 5.418, -14.41], [4.65, 2.745, -12.777], [8.939, 1.524, -12.617], [12.779, 7.09, -12.602], [6.026, 7.648, -12.592], [6.392, 1.044, -12.545], [2.281, 2.098, -12.545], [5.247, 5.106, -12.523], [7.139, 3.412, -12.529], [2.829, 4.565, -12.511], [3.972, 0.293, -12.487], [9.625, 3.928, -12.427], [10.359, 6.482, -12.409], [7.774, 5.856, -12.357], [10.798, 4.456, -10.443], [7.699, 4.401, -10.441], [9.208, 7.12, -10.439], [6.13, 7.094, -10.418], [12.31, 7.126, -10.413], [9.245, 1.76, -10.416], [3.045, 1.763, -10.4], [4.622, 4.468, -10.393], [6.172, 1.756, -10.389], [7.683, 6.199, -9.798], [10.763, 6.23, -9.783], [9.25, 3.548, -9.781], [4.603, 0.895, -9.76], [3.091, 3.553, -9.762], [6.151, 3.538, -9.76], [4.606, 6.225, -9.724], [1.533, 0.872, -9.725], [7.703, 0.889, -9.722], [7.69, 6.206, -7.887], [10.764, 6.224, -7.881], [9.24, 3.552, -7.881], [4.608, 0.886, -7.868], [3.08, 3.555, -7.87], [6.157, 3.546, -7.869], [1.535, 0.881, -7.854], [4.613, 6.22, -7.852], [7.696, 0.887, -7.851], [9.23, 5.328, -7.256], [7.691, 7.981, -7.246], [4.615, 2.663, -7.242], [12.299, 5.331, -7.244], [6.154, 5.324, -7.246], [6.149, 0.001, -7.243], [1.542, 2.664, -7.243], [7.699, 2.668, -7.243], [4.614, 7.992, -7.221], [-0.0, -0.001, -5.34], [1.539, 2.665, -5.351], [3.073, 5.33, -5.35], [3.077, -0.005, -5.352], [4.615, 2.664, -5.349], [6.155, 5.327, -5.351], [6.151, -0.001, -5.35], [7.695, 2.666, -5.35], [9.23, 5.328, -5.356], [7.69, 0.889, -4.715], [9.232, 3.554, -4.718], [10.766, 6.217, -4.718], [1.54, 0.888, -4.716], [3.077, 3.553, -4.717], [4.615, 6.214, -4.716], [4.614, 0.887, -4.718], [6.154, 3.552, -4.718], [7.692, 6.215, -4.718], [7.692, 0.888, -2.831], [9.23, 3.553, -2.831], [10.768, 6.217, -2.831], [1.538, 0.888, -2.831], [3.077, 3.553, -2.831], [4.615, 6.217, -2.831], [4.615, 0.888, -2.831], [6.153, 3.553, -2.831], [7.692, 6.217, -2.831], [6.153, 1.776, -2.204], [7.692, 4.441, -2.204], [9.23, 7.105, -2.204], [9.23, 1.776, -2.204], [10.768, 4.441, -2.204], [12.307, 7.105, -2.204], [3.077, 1.776, -2.204], [4.615, 4.441, -2.204], [6.153, 7.105, -2.204], [6.153, 1.776, -0.317], [7.692, 4.441, -0.317], [9.23, 7.105, -0.317], [9.23, 1.776, -0.317], [10.768, 4.441, -0.317], [12.307, 7.105, -0.317], [3.077, 1.776, -0.317], [4.615, 4.441, -0.317], [6.153, 7.105, -0.317], [0.0, 0.0, 0.307], [1.538, 2.664, 0.307], [3.077, 5.329, 0.307], [3.077, 0.0, 0.307], [4.615, 2.664, 0.307], [6.153, 5.329, 0.307], [6.153, 0.0, 0.307], [7.692, 2.664, 0.307], [9.23, 5.329, 0.307], [0.0, 0.0, 2.2], [1.538, 2.664, 2.2], [3.077, 5.329, 2.2], [3.077, 0.0, 2.2], [4.615, 2.664, 2.2], [6.153, 5.329, 2.2], [6.153, 0.0, 2.2], [7.692, 2.664, 2.2], [9.23, 5.329, 2.2], [6.153, 1.776, 2.831], [7.692, 4.441, 2.831], [9.23, 7.105, 2.831], [9.23, 1.776, 2.831], [10.768, 4.441, 2.831], [12.307, 7.105, 2.831], [3.077, 1.776, 2.831], [4.615, 4.441, 2.831], [6.153, 7.105, 2.831], [6.155, 1.772, 4.712], [7.69, 4.438, 4.712], [9.229, 7.101, 4.709], [9.231, 1.776, 4.711], [10.777, 4.442, 4.72], [12.308, 7.093, 4.72], [3.077, 1.782, 4.715], [4.606, 4.444, 4.726], [6.145, 7.102, 4.715], [7.696, 0.879, 5.34], [9.234, 3.554, 5.341], [10.755, 6.221, 5.337], [1.536, 0.89, 5.338], [3.077, 3.543, 5.368], [4.622, 6.218, 5.369], [4.616, 0.887, 5.332], [6.147, 3.55, 5.343], [7.685, 6.212, 5.332], [4.627, 0.891, 7.202], [7.679, 6.196, 7.204], [1.528, 0.898, 7.212], [9.242, 3.563, 7.219], [7.699, 0.865, 7.217], [6.136, 3.55, 7.219], [10.782, 6.205, 7.234], [3.069, 3.582, 7.285], [4.585, 6.2, 7.288], [7.692, 2.657, 7.782], [7.691, 7.988, 7.789], [12.287, 5.337, 7.828], [9.205, 5.335, 7.851], [6.148, 0.008, 7.849], [4.618, 2.643, 7.881], [0.018, 0.008, 7.886], [1.528, 2.656, 7.887], [6.161, 5.312, 7.888], [7.689, 2.647, 9.599], [7.709, 7.977, 9.613], [11.707, 5.662, 9.672], [6.232, -0.03, 9.739], [9.233, 5.367, 9.742], [4.695, 2.493, 9.754], [0.123, 0.071, 9.771], [6.309, 5.23, 9.766], [10.704, 2.618, 9.775], [9.033, 1.957, 11.138], [6.504, 1.746, 11.139], [7.777, 6.469, 11.143], [7.725, 4.119, 11.151], [4.374, 0.753, 11.161], [1.806, 0.7, 11.174], [12.466, 7.602, 11.264], [3.072, 2.829, 11.264], [5.214, 3.964, 11.261], [10.288, 4.228, 11.268], [5.333, 6.46, 11.268], [10.187, 6.647, 11.375], [3.264, 5.226, 11.632], [8.592, 5.109, 13.212], [9.481, 0.717, 13.219], [5.244, 2.085, 13.22], [7.759, 2.636, 13.195], [2.848, 1.388, 13.287], [6.691, 7.023, 13.284], [10.272, 3.09, 13.281], [6.908, 0.241, 13.293], [6.137, 4.6, 13.288], [9.123, 7.54, 13.307], [10.985, 5.648, 13.364], [4.174, 6.372, 13.379], [3.58, 3.858, 13.386], [8.84, 3.658, 15.185], [11.316, 4.225, 15.253], [4.626, 4.912, 15.258], [11.99, 6.774, 15.264], [7.118, 5.557, 15.233], [5.291, 7.362, 15.272], [8.101, 1.211, 15.197], [9.542, 6.138, 15.267], [7.755, 7.976, 15.277], [1.372, 1.761, 15.232], [5.583, 0.622, 15.24], [3.861, 2.414, 15.275], [6.354, 3.07, 15.189], [9.899, 4.691, 17.19], [3.16, 5.314, 17.176], [5.659, 5.926, 17.204], [13.079, 7.79, 17.198], [8.134, 6.549, 17.227], [1.713, 0.385, 17.233], [9.172, 2.235, 17.174], [10.601, 7.187, 17.211], [4.207, 1.018, 17.224], [2.421, 2.839, 17.199], [6.7, 1.641, 17.177], [4.941, 3.468, 17.187], [7.436, 4.084, 17.171], [10.986, 5.74, 19.122], [4.22, 6.356, 19.148], [6.689, 6.955, 19.17], [9.512, 0.821, 19.179], [9.199, 7.614, 19.174], [2.773, 1.443, 19.151], [10.239, 3.265, 19.159], [7.058, 0.222, 19.174], [5.295, 2.048, 19.173], [3.51, 3.88, 19.134], [7.768, 2.647, 19.172], [6.0, 4.476, 19.131], [8.494, 5.093, 19.158]]}}, {"contact_face": "(111)", "contact_strains_percent": [-4.4, -4.4], "area_angstrom2": 57.4, "formula": "C56Ni80Si64", "electron_barrier_eV": 0.8, "hole_barrier_eV": 2.1, "interface_energy_J_per_m2": 0.69, "rough_electron_barrier_at_the_opposite_face_eV": 1.57, "k_mesh": [4, 4, 1], "largest_force_eV_per_angstrom": 0.058, "relaxation_settled": true, "thickest_mixed_layer_angstrom": 0.5, "contact_atoms": 80, "contact_atoms_over_3.6_angstrom_from_the_semiconductors": 51, "structure_from_the_learned_potential": {"lattice_angstrom": [[6.153, 5.329, 0.0], [-7.692, 2.664, 0.0], [2.561, -0.9, 35.981]], "species": ["Ni", "Ni", "Ni", "Ni", "Ni", "Ni", "Ni", "Ni", "Ni", "Ni", "Ni", "Ni", "Si", "Ni", "Ni", "Ni", "Ni", "Ni", "Ni", "Ni", "Ni", "Ni", "Ni", "Ni", "Si", "Si", "Si", "Si", "Si", "Si", "Si", "C", "C", "C", "C", "C", "C", "C", "Si", "Si", "Si", "Si", "Si", "Si", "Si", "C", "C", "C", "C", "C", "C", "C", "Si", "Si", "Si", "Si", "Si", "Si", "Si", "C", "C", "C", "C", "C", "C", "C", "Si", "Si", "Si", "Si", "Si", "Si", "Si", "C", "C", "C", "C", "C", "C", "C", "Si", "Si", "Si", "Si", "Si", "Si", "Si", "C", "C", "C", "C", "C", "C", "C", "Si", "Si", "Si", "Si", "Si", "Si", "Si", "C", "C", "C", "C", "C", "C", "C", "Si", "Si", "Si", "Si", "Si", "Si", "Si", "C", "C", "C", "C", "C", "C", "C", "Si", "Si", "Si", "Si", "Si", "Si", "Si", "C", "C", "C", "C", "C", "C", "C", "Si", "Si", "Si", "Si", "Si", "Si", "Si", "Ni", "Ni", "Ni", "Ni", "Ni", "Ni", "Ni", "Ni", "Ni", "Ni", "Ni", "Ni", "Ni", "Ni", "Ni", "Ni", "Ni", "Ni", "Ni", "Ni", "Ni", "Ni", "Ni", "Ni", "Ni", "Ni", "Ni", "Ni", "Ni", "Ni", "Ni", "Ni", "Ni", "Ni", "Ni", "Ni", "Ni", "Ni", "Ni", "Ni", "Ni", "Ni", "Ni", "Ni", "Ni", "Ni", "Ni", "Ni", "Ni", "Ni", "Ni", "Ni", "Ni", "Ni", "Ni", "Ni", "Ni"], "cartesian_positions_angstrom": [[-5.907, 3.981, -14.675], [0.242, 3.131, -14.679], [2.585, 3.56, -14.678], [3.341, 5.773, -14.651], [-2.052, 2.679, -14.653], [-4.367, 2.221, -14.648], [-0.518, 0.896, -14.615], [-3.59, 4.441, -14.616], [1.028, 5.336, -14.614], [-2.809, 6.657, -14.536], [-1.282, 4.904, -14.536], [-0.527, 7.103, -14.53], [1.54, 2.67, -12.843], [-3.076, 1.78, -12.636], [4.6, 5.332, -12.559], [-2.3, 3.987, -12.56], [0.779, 6.677, -12.556], [2.291, 4.858, -12.56], [-0.733, 2.224, -12.562], [-4.632, 3.587, -12.561], [-6.916, 3.146, -12.476], [-3.878, 5.764, -12.478], [0.028, 4.422, -12.474], [-1.537, 6.22, -12.195], [4.594, 4.443, -10.434], [-1.527, 4.425, -10.434], [0.01, 7.127, -10.433], [-3.076, 1.778, -10.422], [1.54, 4.484, -10.414], [-0.036, 1.76, -10.415], [-4.58, 4.421, -10.414], [-1.539, 6.22, -9.802], [0.011, 3.551, -9.773], [-6.156, 3.568, -9.772], [3.068, 3.548, -9.773], [1.536, 6.241, -9.737], [-1.555, 0.878, -9.736], [-3.057, 3.546, -9.737], [-1.538, 6.219, -7.893], [0.003, 3.553, -7.877], [-6.154, 3.557, -7.876], [3.075, 3.552, -7.877], [-1.542, 0.884, -7.862], [1.536, 6.225, -7.862], [-3.069, 3.553, -7.863], [-0.006, 5.331, -7.252], [-3.073, 5.335, -7.253], [-1.536, 7.99, -7.252], [1.538, 2.666, -7.247], [3.071, 5.327, -7.24], [-4.615, 2.672, -7.24], [-1.532, 2.663, -7.241], [-4.615, 2.668, -5.351], [-3.074, 5.332, -5.356], [-1.535, 2.665, -5.351], [-0.002, 5.33, -5.356], [0.002, -0.001, -5.356], [1.539, 2.666, -5.354], [3.076, 5.328, -5.351], [-6.154, 3.554, -4.718], [3.078, 3.552, -4.718], [-3.074, 3.555, -4.718], [-1.538, 6.218, -4.718], [-1.537, 0.887, -4.718], [0.002, 3.555, -4.717], [1.537, 6.218, -4.718], [-6.153, 3.553, -2.831], [3.077, 3.553, -2.831], [-3.077, 3.553, -2.831], [-1.538, 6.217, -2.831], [-1.538, 0.888, -2.831], [0.0, 3.553, -2.831], [1.538, 6.217, -2.831], [0.0, 1.776, -2.204], [1.538, 4.441, -2.204], [-4.615, 4.441, -2.204], [4.615, 4.441, -2.204], [-3.077, 1.776, -2.204], [-1.538, 4.441, -2.204], [0.0, 7.105, -2.204], [0.0, 1.776, -0.317], [1.538, 4.441, -0.317], [-4.615, 4.441, -0.317], [4.615, 4.441, -0.317], [-3.077, 1.776, -0.317], [-1.538, 4.441, -0.317], [0.0, 7.105, -0.317], [-4.615, 2.664, 0.307], [-3.077, 5.329, 0.307], [-1.538, 2.664, 0.307], [0.0, 5.329, 0.307], [0.0, 0.0, 0.307], [1.538, 2.664, 0.307], [3.077, 5.329, 0.307], [-4.615, 2.664, 2.2], [-3.077, 5.329, 2.2], [-1.538, 2.664, 2.2], [0.0, 5.329, 2.2], [0.0, 0.0, 2.2], [1.538, 2.664, 2.2], [3.077, 5.329, 2.2], [0.0, 1.776, 2.831], [1.538, 4.441, 2.831], [-4.615, 4.441, 2.831], [4.615, 4.441, 2.831], [-3.077, 1.776, 2.831], [-1.538, 4.441, 2.831], [0.0, 7.105, 2.831], [-0.001, 1.778, 4.701], [1.542, 4.438, 4.701], [-4.618, 4.436, 4.701], [4.632, 4.443, 4.724], [-3.077, 1.774, 4.716], [-1.551, 4.451, 4.724], [-0.005, 7.086, 4.724], [-6.157, 3.538, 5.318], [3.09, 3.553, 5.318], [-3.091, 3.552, 5.353], [-1.538, 6.215, 5.428], [-1.53, 0.898, 5.352], [-0.009, 3.561, 5.318], [1.544, 6.202, 5.353], [3.105, 3.554, 7.18], [-0.019, 3.573, 7.18], [-6.164, 3.522, 7.18], [-3.114, 3.554, 7.235], [1.552, 6.179, 7.235], [-1.516, 0.915, 7.235], [-1.538, 6.214, 7.38], [1.538, 2.661, 7.692], [-4.649, 2.621, 7.847], [-1.556, 2.711, 7.847], [3.128, 5.316, 7.847], [-3.133, 5.303, 7.938], [0.007, 0.057, 7.937], [0.048, 5.29, 7.938], [1.536, 2.665, 9.487], [3.361, 5.262, 9.71], [-4.818, 2.452, 9.71], [-1.62, 2.945, 9.71], [0.04, 0.353, 9.866], [-3.405, 5.182, 9.866], [0.29, 5.117, 9.867], [2.574, 3.693, 11.047], [-5.786, 3.916, 11.046], [0.129, 3.05, 11.05], [-2.744, 6.914, 11.077], [-1.542, 4.822, 11.081], [-0.33, 6.909, 11.081], [-1.69, 1.277, 11.094], [1.954, 6.155, 11.097], [-3.339, 3.221, 11.094], [-0.002, 4.455, 13.06], [-3.839, 5.757, 13.048], [-6.947, 3.101, 13.049], [-3.084, 1.772, 13.117], [1.532, 2.663, 13.091], [-1.544, 6.214, 13.129], [-4.627, 3.542, 13.153], [2.308, 4.88, 13.162], [-0.779, 2.226, 13.156], [4.599, 5.333, 13.198], [-2.317, 3.982, 13.2], [0.774, 6.66, 13.208], [2.047, 6.209, 15.225], [-1.03, 3.551, 15.202], [-3.346, 3.1, 15.208], [-5.652, 2.664, 15.201], [-1.791, 7.548, 15.186], [-0.265, 5.761, 15.201], [-2.575, 5.332, 15.185], [-4.878, 4.89, 15.162], [0.51, 1.77, 15.164], [-1.804, 1.332, 15.211], [3.583, 4.431, 15.2], [1.268, 3.992, 15.178], [-4.369, 2.212, 17.261], [-1.286, 4.879, 17.25], [-3.598, 4.438, 17.229], [-5.905, 3.999, 17.227], [-0.516, 0.884, 17.24], [-0.512, 7.101, 17.249], [-2.82, 6.657, 17.237], [2.555, 3.551, 17.239], [0.246, 3.107, 17.24], [-2.061, 2.656, 17.248], [3.326, 5.76, 17.262], [1.018, 5.321, 17.282], [-4.625, 3.55, 19.276], [-1.527, 6.212, 19.284], [-3.848, 5.77, 19.273], [1.524, 2.672, 19.278], [-0.78, 2.216, 19.292], [-6.921, 3.108, 19.288], [4.613, 5.316, 19.295], [2.299, 4.875, 19.349], [-0.006, 4.438, 19.344], [-2.314, 3.987, 19.278], [-3.089, 1.755, 19.292], [0.767, 6.652, 19.351]]}, "structure_relaxed_in_r2scan": {"lattice_angstrom": [[6.153, 5.329, 0.0], [-7.692, 2.664, 0.0], [2.571, -0.935, 36.051]], "species": ["Ni", "Ni", "Ni", "Ni", "Ni", "Ni", "Ni", "Ni", "Ni", "Ni", "Ni", "Ni", "Si", "Ni", "Ni", "Ni", "Ni", "Ni", "Ni", "Ni", "Ni", "Ni", "Ni", "Ni", "Si", "Si", "Si", "Si", "Si", "Si", "Si", "C", "C", "C", "C", "C", "C", "C", "Si", "Si", "Si", "Si", "Si", "Si", "Si", "C", "C", "C", "C", "C", "C", "C", "Si", "Si", "Si", "Si", "Si", "Si", "Si", "C", "C", "C", "C", "C", "C", "C", "Si", "Si", "Si", "Si", "Si", "Si", "Si", "C", "C", "C", "C", "C", "C", "C", "Si", "Si", "Si", "Si", "Si", "Si", "Si", "C", "C", "C", "C", "C", "C", "C", "Si", "Si", "Si", "Si", "Si", "Si", "Si", "C", "C", "C", "C", "C", "C", "C", "Si", "Si", "Si", "Si", "Si", "Si", "Si", "C", "C", "C", "C", "C", "C", "C", "Si", "Si", "Si", "Si", "Si", "Si", "Si", "C", "C", "C", "C", "C", "C", "C", "Si", "Si", "Si", "Si", "Si", "Si", "Si", "Ni", "Ni", "Ni", "Ni", "Ni", "Ni", "Ni", "Ni", "Ni", "Ni", "Ni", "Ni", "Ni", "Ni", "Ni", "Ni", "Ni", "Ni", "Ni", "Ni", "Ni", "Ni", "Ni", "Ni", "Ni", "Ni", "Ni", "Ni", "Ni", "Ni", "Ni", "Ni", "Ni", "Ni", "Ni", "Ni", "Ni", "Ni", "Ni", "Ni", "Ni", "Ni", "Ni", "Ni", "Ni", "Ni", "Ni", "Ni", "Ni", "Ni", "Ni", "Ni", "Ni", "Ni", "Ni", "Ni", "Ni"], "cartesian_positions_angstrom": [[-5.909, 3.991, -14.716], [0.234, 3.137, -14.712], [2.575, 3.573, -14.711], [3.33, 5.783, -14.665], [-2.057, 2.686, -14.662], [-4.371, 2.235, -14.671], [-0.525, 0.898, -14.65], [-3.59, 4.459, -14.653], [1.014, 5.351, -14.661], [-2.821, 6.669, -14.583], [-1.289, 4.91, -14.596], [-0.529, 7.116, -14.595], [1.532, 2.666, -12.848], [-3.086, 1.776, -12.639], [4.593, 5.324, -12.558], [-2.305, 3.987, -12.566], [0.766, 6.68, -12.566], [2.273, 4.856, -12.587], [-0.736, 2.22, -12.58], [-4.639, 3.585, -12.596], [-6.927, 3.137, -12.488], [-3.881, 5.761, -12.487], [0.012, 4.431, -12.501], [-1.539, 6.218, -12.379], [4.611, 4.432, -10.426], [-1.524, 4.436, -10.431], [0.001, 7.114, -10.428], [-3.071, 1.774, -10.408], [1.546, 4.479, -10.412], [-0.033, 1.754, -10.412], [-4.577, 4.418, -10.415], [-1.534, 6.215, -9.764], [0.015, 3.55, -9.768], [-6.153, 3.562, -9.768], [3.074, 3.542, -9.765], [1.539, 6.234, -9.73], [-1.549, 0.874, -9.728], [-3.056, 3.545, -9.732], [-1.535, 6.216, -7.87], [0.005, 3.553, -7.874], [-6.152, 3.554, -7.874], [3.079, 3.548, -7.873], [-1.541, 0.882, -7.856], [1.539, 6.223, -7.857], [-3.067, 3.551, -7.858], [0.0, 5.328, -7.24], [-3.073, 5.33, -7.239], [-1.534, 7.991, -7.24], [1.541, 2.663, -7.242], [3.075, 5.324, -7.233], [-4.614, 2.669, -7.234], [-1.53, 2.662, -7.234], [-4.614, 2.667, -5.348], [-3.075, 5.33, -5.35], [-1.534, 2.664, -5.348], [-0.0, 5.328, -5.35], [0.003, -0.002, -5.35], [1.54, 2.664, -5.351], [3.076, 5.326, -5.347], [-6.153, 3.553, -4.713], [3.077, 3.551, -4.713], [-3.074, 3.553, -4.714], [-1.537, 6.217, -4.714], [-1.537, 0.886, -4.714], [0.003, 3.552, -4.713], [1.538, 6.218, -4.714], [-6.153, 3.553, -2.831], [3.077, 3.553, -2.831], [-3.077, 3.553, -2.831], [-1.538, 6.217, -2.831], [-1.538, 0.888, -2.831], [0.0, 3.553, -2.831], [1.538, 6.217, -2.831], [0.0, 1.776, -2.204], [1.538, 4.441, -2.204], [-4.615, 4.441, -2.204], [4.615, 4.441, -2.204], [-3.077, 1.776, -2.204], [-1.538, 4.441, -2.204], [0.0, 7.105, -2.204], [0.0, 1.776, -0.317], [1.538, 4.441, -0.317], [-4.615, 4.441, -0.317], [4.615, 4.441, -0.317], [-3.077, 1.776, -0.317], [-1.538, 4.441, -0.317], [0.0, 7.105, -0.317], [-4.615, 2.664, 0.307], [-3.077, 5.329, 0.307], [-1.538, 2.664, 0.307], [0.0, 5.329, 0.307], [0.0, 0.0, 0.307], [1.538, 2.664, 0.307], [3.077, 5.329, 0.307], [-4.615, 2.664, 2.2], [-3.077, 5.329, 2.2], [-1.538, 2.664, 2.2], [0.0, 5.329, 2.2], [0.0, 0.0, 2.2], [1.538, 2.664, 2.2], [3.077, 5.329, 2.2], [0.0, 1.776, 2.831], [1.538, 4.441, 2.831], [-4.615, 4.441, 2.831], [4.615, 4.441, 2.831], [-3.077, 1.776, 2.831], [-1.538, 4.441, 2.831], [0.0, 7.105, 2.831], [-0.002, 1.78, 4.704], [1.542, 4.441, 4.705], [-4.617, 4.438, 4.704], [4.629, 4.445, 4.724], [-3.077, 1.777, 4.718], [-1.55, 4.452, 4.724], [-0.004, 7.091, 4.724], [-6.158, 3.542, 5.315], [3.088, 3.555, 5.315], [-3.091, 3.554, 5.347], [-1.538, 6.218, 5.416], [-1.531, 0.9, 5.347], [-0.008, 3.562, 5.316], [1.544, 6.206, 5.348], [3.101, 3.556, 7.181], [-0.018, 3.572, 7.181], [-6.164, 3.527, 7.181], [-3.112, 3.555, 7.233], [1.552, 6.186, 7.234], [-1.521, 0.916, 7.233], [-1.54, 6.217, 7.364], [1.537, 2.663, 7.697], [-4.65, 2.627, 7.838], [-1.556, 2.712, 7.837], [3.125, 5.318, 7.837], [-3.129, 5.306, 7.917], [0.004, 0.055, 7.917], [0.044, 5.295, 7.918], [1.537, 2.657, 9.495], [3.329, 5.253, 9.701], [-4.806, 2.489, 9.702], [-1.598, 2.925, 9.701], [0.028, 0.339, 9.832], [-3.388, 5.193, 9.831], [0.269, 5.133, 9.833], [2.617, 3.651, 11.054], [-5.853, 3.896, 11.062], [0.145, 3.121, 11.055], [-2.742, 6.906, 11.081], [-1.536, 4.84, 11.085], [-0.347, 6.914, 11.082], [-1.687, 1.261, 11.068], [1.926, 6.161, 11.067], [-3.325, 3.25, 11.068], [-0.004, 4.46, 13.108], [-3.834, 5.757, 13.101], [-6.949, 3.099, 13.107], [-3.081, 1.773, 13.11], [1.532, 2.664, 13.111], [-1.543, 6.215, 13.154], [-4.627, 3.541, 13.154], [2.311, 4.881, 13.158], [-0.778, 2.228, 13.159], [4.599, 5.338, 13.216], [-2.318, 3.98, 13.215], [0.778, 6.66, 13.216], [2.05, 6.216, 15.221], [-1.026, 3.561, 15.221], [-3.346, 3.104, 15.216], [-5.656, 2.669, 15.217], [-1.8, 7.553, 15.217], [-0.26, 5.775, 15.22], [-2.569, 5.331, 15.213], [-4.879, 4.888, 15.182], [0.506, 1.777, 15.188], [-1.802, 1.34, 15.222], [3.584, 4.434, 15.222], [1.273, 4.0, 15.19], [-4.367, 2.21, 17.268], [-1.283, 4.877, 17.276], [-3.595, 4.432, 17.256], [-5.904, 3.992, 17.254], [-0.513, 0.881, 17.284], [-0.514, 7.098, 17.277], [-2.823, 6.653, 17.268], [2.557, 3.545, 17.259], [0.252, 3.104, 17.264], [-2.054, 2.656, 17.266], [3.328, 5.759, 17.272], [1.02, 5.319, 17.29], [-4.622, 3.534, 19.309], [-1.529, 6.198, 19.318], [-3.847, 5.752, 19.308], [1.53, 2.651, 19.31], [-0.773, 2.203, 19.336], [-6.92, 3.09, 19.341], [4.614, 5.304, 19.336], [2.301, 4.863, 19.356], [0.0, 4.423, 19.363], [-2.31, 3.974, 19.31], [-3.084, 1.746, 19.306], [0.769, 6.637, 19.365]]}}, {"contact_face": "(111)", "contact_strains_percent": [-5.4, -5.4], "area_angstrom2": 32.8, "formula": "C32Ni46Si38", "electron_barrier_eV": 2.18, "hole_barrier_eV": 0.73, "interface_energy_J_per_m2": 0.44, "rough_electron_barrier_at_the_opposite_face_eV": 1.41, "k_mesh": [6, 6, 1], "largest_force_eV_per_angstrom": 0.1, "relaxation_settled": true, "thickest_mixed_layer_angstrom": 2.1, "contact_atoms": 46, "contact_atoms_over_3.6_angstrom_from_the_semiconductors": 21, "structure_from_the_learned_potential": {"lattice_angstrom": [[6.153, 0.0, 0.0], [3.077, 5.329, 0.0], [-2.86, -1.373, 36.77]], "species": ["Ni", "Ni", "Ni", "Ni", "Ni", "Ni", "Ni", "Si", "Si", "Ni", "Ni", "Ni", "Ni", "Si", "Si", "Si", "Si", "C", "C", "C", "C", "Si", "Si", "Si", "Si", "C", "C", "C", "C", "Si", "Si", "Si", "Si", "C", "C", "C", "C", "Si", "Si", "Si", "Si", "C", "C", "C", "C", "Si", "Si", "Si", "Si", "C", "C", "C", "C", "Si", "Si", "Si", "Si", "C", "C", "C", "C", "Si", "Si", "Si", "Si", "C", "C", "C", "C", "Si", "Si", "Si", "Si", "C", "C", "C", "C", "Si", "Si", "Ni", "Ni", "Ni", "Ni", "Ni", "Ni", "Ni", "Si", "Si", "Ni", "Ni", "Ni", "Ni", "Ni", "Ni", "Ni", "Ni", "Ni", "Ni", "Ni", "Ni", "Ni", "Ni", "Ni", "Ni", "Ni", "Ni", "Ni", "Ni", "Ni", "Ni", "Ni", "Ni", "Ni", "Ni", "Ni", "Ni"], "cartesian_positions_angstrom": [[5.993, 2.165, -14.82], [4.262, 3.682, -14.775], [6.438, 4.475, -14.771], [2.051, 2.931, -14.758], [1.617, 0.661, -14.729], [8.653, 5.228, -14.726], [3.833, 1.404, -14.683], [6.698, 3.14, -12.891], [3.027, 3.898, -12.842], [2.562, 1.729, -12.671], [5.057, 4.688, -12.652], [6.379, 1.021, -12.613], [7.378, 5.253, -12.523], [3.044, 1.78, -10.454], [4.649, 4.451, -10.431], [6.167, 1.723, -10.422], [7.674, 4.48, -10.389], [3.079, 3.575, -9.8], [6.165, 3.518, -9.776], [4.591, 0.919, -9.75], [1.547, 0.876, -9.724], [3.077, 3.562, -7.894], [6.158, 3.544, -7.88], [4.608, 0.898, -7.865], [1.542, 0.886, -7.858], [4.611, 2.674, -7.249], [9.225, 5.333, -7.246], [1.546, 2.667, -7.248], [6.156, 5.321, -7.244], [-0.001, 0.001, -5.354], [1.542, 2.667, -5.355], [6.155, 5.326, -5.353], [4.614, 2.669, -5.354], [4.615, 0.89, -4.719], [6.155, 3.551, -4.718], [1.539, 0.888, -4.72], [3.077, 3.554, -4.717], [4.615, 0.888, -2.831], [6.153, 3.553, -2.831], [1.538, 0.888, -2.831], [3.077, 3.553, -2.831], [3.077, 1.776, -2.204], [4.615, 4.441, -2.204], [6.153, 1.776, -2.204], [7.692, 4.441, -2.204], [3.077, 1.776, -0.317], [4.615, 4.441, -0.317], [6.153, 1.776, -0.317], [7.692, 4.441, -0.317], [0.0, 0.0, 0.307], [1.538, 2.664, 0.307], [6.153, 5.329, 0.307], [4.615, 2.664, 0.307], [0.0, 0.0, 2.2], [1.538, 2.664, 2.2], [6.153, 5.329, 2.2], [4.615, 2.664, 2.2], [3.077, 1.776, 2.831], [4.615, 4.441, 2.831], [6.153, 1.776, 2.831], [7.692, 4.441, 2.831], [3.08, 1.772, 4.726], [4.618, 4.433, 4.723], [6.149, 1.771, 4.73], [7.688, 4.451, 4.735], [4.614, 0.899, 5.375], [6.158, 3.544, 5.358], [1.539, 0.882, 5.314], [3.072, 3.549, 5.337], [3.059, 3.578, 7.232], [1.539, 0.838, 7.205], [6.168, 3.562, 7.274], [4.609, 0.887, 7.334], [6.152, 0.002, 7.84], [6.15, 5.32, 7.842], [1.554, 2.621, 7.838], [4.597, 2.701, 7.87], [1.67, 2.137, 9.655], [4.492, 3.212, 9.676], [2.753, 0.043, 9.741], [0.344, 0.009, 9.743], [6.178, 2.676, 11.12], [2.228, 3.564, 11.344], [3.99, 1.764, 11.378], [4.427, 4.188, 11.716], [1.772, 1.172, 11.747], [6.57, 4.871, 11.857], [5.796, 0.476, 11.89], [7.112, 3.563, 13.629], [4.914, 2.823, 13.632], [4.448, 0.561, 13.718], [2.726, 2.095, 13.72], [3.135, 4.349, 13.735], [6.671, 1.325, 13.814], [5.337, 5.119, 13.802], [5.343, 1.563, 15.808], [1.402, 2.329, 15.821], [3.598, 3.082, 15.782], [7.978, 4.605, 15.776], [5.793, 3.83, 15.773], [0.945, 0.034, 15.847], [3.145, 0.803, 15.816], [6.228, 2.576, 17.877], [2.273, 3.344, 17.868], [4.468, 4.093, 17.871], [5.782, 0.293, 17.879], [6.663, 4.856, 17.856], [1.829, 1.054, 17.887], [4.029, 1.816, 17.863], [7.103, 3.596, 19.948], [3.147, 4.361, 19.952], [5.338, 5.108, 19.931], [6.67, 1.304, 19.957], [4.466, 0.544, 19.92], [2.714, 2.074, 19.916], [4.91, 2.83, 19.946]]}, "structure_relaxed_in_r2scan": {"lattice_angstrom": [[6.153, 0.0, 0.0], [3.077, 5.329, 0.0], [-2.852, -1.373, 36.813]], "species": ["Ni", "Ni", "Ni", "Ni", "Ni", "Ni", "Ni", "Si", "Si", "Ni", "Ni", "Ni", "Ni", "Si", "Si", "Si", "Si", "C", "C", "C", "C", "Si", "Si", "Si", "Si", "C", "C", "C", "C", "Si", "Si", "Si", "Si", "C", "C", "C", "C", "Si", "Si", "Si", "Si", "C", "C", "C", "C", "Si", "Si", "Si", "Si", "C", "C", "C", "C", "Si", "Si", "Si", "Si", "C", "C", "C", "C", "Si", "Si", "Si", "Si", "C", "C", "C", "C", "Si", "Si", "Si", "Si", "C", "C", "C", "C", "Si", "Si", "Ni", "Ni", "Ni", "Ni", "Ni", "Ni", "Ni", "Si", "Si", "Ni", "Ni", "Ni", "Ni", "Ni", "Ni", "Ni", "Ni", "Ni", "Ni", "Ni", "Ni", "Ni", "Ni", "Ni", "Ni", "Ni", "Ni", "Ni", "Ni", "Ni", "Ni", "Ni", "Ni", "Ni", "Ni", "Ni", "Ni"], "cartesian_positions_angstrom": [[5.998, 2.162, -14.825], [4.261, 3.684, -14.786], [6.435, 4.473, -14.774], [2.051, 2.926, -14.775], [1.614, 0.66, -14.746], [8.648, 5.222, -14.744], [3.833, 1.402, -14.691], [6.702, 3.132, -12.87], [3.017, 3.899, -12.828], [2.56, 1.728, -12.678], [5.052, 4.674, -12.66], [6.388, 1.012, -12.615], [7.367, 5.247, -12.509], [3.053, 1.779, -10.444], [4.643, 4.454, -10.424], [6.174, 1.735, -10.405], [7.678, 4.478, -10.364], [3.08, 3.571, -9.796], [6.165, 3.525, -9.773], [4.601, 0.923, -9.756], [1.55, 0.879, -9.729], [3.077, 3.561, -7.884], [6.158, 3.541, -7.87], [4.609, 0.9, -7.858], [1.542, 0.885, -7.855], [4.611, 2.673, -7.249], [9.225, 5.333, -7.249], [1.546, 2.664, -7.248], [6.157, 5.321, -7.247], [-0.002, 0.001, -5.35], [1.542, 2.666, -5.349], [6.155, 5.326, -5.348], [4.614, 2.669, -5.348], [4.614, 0.891, -4.724], [6.155, 3.551, -4.723], [1.539, 0.888, -4.726], [3.077, 3.555, -4.722], [4.615, 0.888, -2.831], [6.153, 3.553, -2.831], [1.538, 0.888, -2.831], [3.077, 3.553, -2.831], [3.077, 1.776, -2.204], [4.615, 4.441, -2.204], [6.153, 1.776, -2.204], [7.692, 4.441, -2.204], [3.077, 1.776, -0.317], [4.615, 4.441, -0.317], [6.153, 1.776, -0.317], [7.692, 4.441, -0.317], [0.0, 0.0, 0.307], [1.538, 2.664, 0.307], [6.153, 5.329, 0.307], [4.615, 2.664, 0.307], [0.0, 0.0, 2.2], [1.538, 2.664, 2.2], [6.153, 5.329, 2.2], [4.615, 2.664, 2.2], [3.077, 1.776, 2.831], [4.615, 4.441, 2.831], [6.153, 1.776, 2.831], [7.692, 4.441, 2.831], [3.079, 1.775, 4.718], [4.618, 4.436, 4.715], [6.151, 1.773, 4.721], [7.688, 4.451, 4.727], [4.613, 0.899, 5.373], [6.158, 3.546, 5.355], [1.54, 0.885, 5.31], [3.071, 3.553, 5.334], [3.06, 3.583, 7.215], [1.541, 0.846, 7.181], [6.167, 3.563, 7.256], [4.608, 0.896, 7.308], [6.158, 0.012, 7.824], [6.147, 5.324, 7.832], [1.558, 2.623, 7.834], [4.594, 2.706, 7.86], [1.674, 2.122, 9.625], [4.501, 3.232, 9.641], [2.725, 0.0, 9.752], [0.346, 0.03, 9.753], [6.18, 2.674, 11.089], [2.233, 3.562, 11.316], [3.984, 1.766, 11.332], [4.432, 4.173, 11.714], [1.771, 1.19, 11.756], [6.576, 4.871, 11.836], [5.794, 0.484, 11.878], [7.111, 3.568, 13.624], [4.908, 2.827, 13.652], [4.444, 0.568, 13.722], [2.716, 2.098, 13.74], [3.143, 4.353, 13.739], [6.662, 1.329, 13.832], [5.337, 5.124, 13.8], [5.343, 1.566, 15.83], [1.399, 2.331, 15.84], [3.596, 3.086, 15.802], [7.977, 4.609, 15.782], [5.79, 3.838, 15.78], [0.944, 0.038, 15.856], [3.145, 0.805, 15.833], [6.229, 2.574, 17.891], [2.274, 3.342, 17.889], [4.472, 4.095, 17.888], [5.784, 0.29, 17.9], [6.665, 4.856, 17.872], [1.831, 1.053, 17.908], [4.03, 1.818, 17.883], [7.106, 3.588, 19.964], [3.149, 4.354, 19.976], [5.343, 5.106, 19.957], [6.671, 1.299, 19.983], [4.468, 0.541, 19.938], [2.717, 2.067, 19.949], [4.912, 2.827, 19.971]]}}], "notes_on_the_results": {"notes": ["in 2 of its 3 cells the two crystals have mixed, so the interface isn't abrupt: the barrier there is that of the mixed layer found, and not of the contact's own crystal and face, and the interface energy includes the heat of that reaction, as far as this thin cell and short search let it go", "the search could add or remove atoms at the chemical potentials given, as if from a reservoir, and the interface energy includes what that gained; had the two crystals been their only source, with pure elements left over, the same cells would give 1.07 J/m², or less if those elements reacted in turn", "the learned potential has no spin; in r²SCAN the moments were started parallel, and some may have turned over; no other start was tried, though another order may lie lower, and the real crystal may be antiferromagnetic or nonmagnetic"]}, "run_times": ["structure search with the learned potential PET-MAD, 4 runs (116 to 244 atoms): 550 to 1,414 s each on 16 vCPUs (AMD EPYC).", "r²SCAN relaxation in our DFT code, 3 runs (116 to 244 atoms): 328 to 853 s each on 16 vCPUs (AMD EPYC, Intel Xeon).", "r²SCAN single point in our DFT code (244 atoms): 5,074 s on 60 vCPUs (AMD EPYC).", "r²SCAN single point in our DFT code (200 atoms): 301 s on 60 vCPUs (AMD EPYC).", "r²SCAN single point in our DFT code (116 atoms): 365 s on 16 vCPUs (AMD EPYC).", "r²SCAN relaxation of the bulk contact, strained and unstrained, in our DFT code, 3 runs (1 atoms): 14 to 156 s each on 4 vCPUs (AMD EPYC, Intel Xeon)."]}